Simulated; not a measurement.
{"formula": "Ba2MnN3", "space_group": "Cmce", "property": "band gap", "method": {"name": "HSE06, without phonons or spin–orbit coupling", "program": "dft", "known_error": "In our tests on 44 magnetic insulators of 3d metals, HSE06 missed the measured gap, mostly an edge of absorption, by 0.7 eV on average, and was usually too wide."}, "notes": ["HSE06 can hold up moments and open a false gap in a compound that is really a metal, as many with one d electron or a mixed valence are.", "Coordinates of k are in the reciprocal axes of the conventional cell.", "The remaining notes are on the crystal's structure and ground state.", "r²SCAN can choose the wrong magnetic order, or give one to a crystal that really has none."], "structure": {"cell": {"a": 5.773, "b": 11.524, "c": 12.835}, "sites": [["Ba", "8f", 0, 0.0592, 0.1442], ["Ba", "8f", 0, 0.141, 0.5793], ["Mn", "8f", 0, 0.2433, 0.3314], ["N", "8e", 0.25, 0.2718, 0.25], ["N", "8f", 0, 0.0963, 0.3649], ["N", "8f", 0, 0.1684, 0.9408]], "relaxed_in": "r²SCAN", "starting_structure": "a calculated one from the Alexandria database"}, "values": {"band_gap_eV": 1.35, "gap_type": "indirect", "valence_top_at": "Γ", "conduction_bottom_at": "zone-boundary point k = (0, 1, 0)", "least_direct_gap_eV": 1.55, "least_direct_gap_at": "zone-boundary point k = (0, 1, 0)"}, "ground_state": {"method": "r²SCAN", "program": "dft", "energy_above_hull_meV_per_atom": 0, "band_gap_eV": 0.31, "magnetic_order": "antiferromagnetic"}, "run_times": {"this_property": ["HSE06 single point with band energies (24 atoms, 24 k-points, bands at 4 k-points, spin-polarised): 2.5 min on 16 vCPUs (AMD EPYC)."]}}